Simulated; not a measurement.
{"formula": "Mg2Pt", "space_group": "I4/mcm", "property": "Seebeck coefficient against doping and temperature", "of": {"carriers": "electrons"}, "method": {"name": "Boltzmann equation at a constant relaxation time, on HSE06's bands with spin–orbit coupling, as our own script fitted them to its levels and r²SCAN's", "program": "The DFT code and BoltzTraP2 26.3.1", "known_error": "In our tests on five undoped semimetals at 300 K, it had the wrong sign in two, and missed the measured coefficients by 8 to 79 μV/K, while it gave another, Fe₂VAl, a false gap of about 1 eV. In later tests with the DFT code on ScAs and WSi₂, whose bands overlap by over 1 eV, it had the right signs, and missed their small coefficients by up to 7 μV/K. Our only test on a doped crystal whose bands overlap by over 0.1 eV in r²SCAN was Cu₃SbSe₄, which is really a semiconductor, and there it missed measured coefficients by up to 370 μV/K."}, "notes": ["BoltzTraP2 interpolated the bands from 764 k-points that symmetry leaves distinct, and misses further points near the edges by about 24 meV.", "Each mass is that of one parabolic band with as many electrons and the same conductivity or Seebeck coefficient. Those are of the electrons alone, and count the undoped crystal's own among them.", "The values without an axis are for grains of all orientations side by side.", "While one sign of carrier conducts, the coefficient depends on how the relaxation time changes with energy, and not on its length. The second set of values has scattering in proportion to the density of states, which in doped crystals missed measurements by more, nearly always falling short, and sometimes had the wrong sign. Among undoped semimetals it had the measured sign in CoSi, NbP, NbAs, TaAs and ScAs, but on r²SCAN's bands not in Fe₂VAl.", "Doping only moves the Fermi level in the static crystal's bands, which is crude at 10²¹ per cm³. Phonon drag and polarons are left out, and whether the crystal can be so doped or so heated isn't calculated."], "caution": "Some of these results are doubtful; see the notes after them.", "structure": {"cell": {"a": 6.314, "c": 5.643}, "sites": [["Mg", "8h", 0.1829, 0.6829, 0], ["Pt", "4a", 0, 0, 0.25]], "relaxed_in": "r²SCAN", "starting_structure": "a calculated one from the Materials Project"}, "values": {"seebeck_coefficient_microvolt_per_K": null}, "ground_state": {"method": "r²SCAN", "program": "dft", "energy_above_hull_meV_per_atom": 0, "magnetic_order": "none"}, "notes_on_the_results": {"notes": ["The fit to HSE06's levels misses by more than our check allows. The interpolation misses further points near the edges by about 24 meV, which is more than our check allows. So the figures are only a guide, and aren't counted as this crystal's values.", "The bands are r²SCAN's, corrected by a fit to HSE06's own levels at 90 k-points. Near the edges the fit misses a point that is left out of it by about 61 meV, on average.", "The bands have an overlap of 0.81 eV, against an overlap of 0.70 eV in r²SCAN with spin–orbit coupling. A narrow gap or an overlap can change much with the method, and these results with it.", "Within 0.3 eV of their bottom, the conduction bands have minima at the zone-boundary point k = (1, 0, 0) (one valley) and at a point near k = (0.5, 0, 0.4) (8 valleys, 0.22 eV higher). Here k is in the reciprocal axes of the conventional cell. Valleys with a barrier of under 15 meV between them count as one.", "If the real crystal has a gap, even HSE06 may leave it too narrow or closed, since the structure was relaxed without one, which can move the bonds that set it.", "The undoped crystal's own electrons and holes change the coefficient by 10 μV/K or more up to 10²¹ per cm³ at 300 K, up to 10²¹ at 600 K and up to 10²¹ at 900 K, and the second set's often at heavier doping and lower temperature too. Those values hang on the overlap, and on giving electrons and holes the same relaxation time.", "The undoped values hang on the overlap, and the coefficient above all on the assumption that electrons and holes have the same relaxation time.", "The highest power factor is sought among the dopings of 10¹⁷ to 10²¹ per cm³ that give the coefficient the carriers' own sign, and leave the Fermi level within 0.5 eV of the overlap. At 300, 600 and 900 K it is still rising at one of those limits. At 300, 600 and 900 K its coefficient is under 100 μV/K in size, so the carriers' own conduction of heat would leave a poor thermoelectric."]}, "run_times": {"this_property": ["r²SCAN+SOC single point with band energies, 11 runs (6 atoms, 8×8×8 k-mesh): from 6 s (bands at 9 k-points) to 18 s (bands at 134 k-points) on 16 vCPUs (AMD EPYC), summing to 2.2 min.", "Gaussian-process model of a hybrid's correction to the bands, 5 runs: 2 to 3 s each on 4 vCPUs (Intel Xeon), summing to 11 s.", "HSE06+SOC single point with band energies, 4 runs (6 atoms, 45 k-points, light settings): from 2.6 min (bands at 19 k-points) to 3.6 min (bands at 24 k-points) on 16 vCPUs (AMD EPYC), summing to 13 min.", "BoltzTraP2, band interpolation and Boltzmann transport (6 atoms, 7 bands, 764 irreducible k-points): 27 s on 4 vCPUs (Intel Xeon).", "BoltzTraP2, band interpolation and search for valleys (6 atoms, 7 bands, 764 irreducible k-points): 22 s on 4 vCPUs (Intel Xeon).", "Together these used 4.0 vCPU-hours."]}}